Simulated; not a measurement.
{"material": "amorphous SiO₂/largely crystalline HfO₂ with an oxide layer of 75% Dy and 25% Sr", "family": "dipole layers between amorphous silica and largely crystalline hafnia", "design": {"dopant": "Dy", "codopant": "Sr", "share": 25}, "added_cations_1e14_per_cm2": {"Dy": 5.44, "Sr": 1.81}, "method": "Learned potentials made this structure. NEP89 quenched the two films, and PET-MAD relaxed them, and then, with every mass set to 25 u, melted the middle of the stack at 5000 K, held it at 3200 K for 4.5 ps, cooled it to 1400 K in 9 ps and then to 100 K, and relaxed it. r²SCAN in our DFT code at 500 eV (PAW, Γ point, dipole correction) then relaxed it for up to 12 steps, towards 0.12 eV/Å. Atoms tagged 0 stayed where the potentials put them, and those tagged 2 moved as one body. The undoped stacks' and crystalline oxides' values were calculated beforehand in our DFT code, with the same PAW files. A threshold shift is the vacuum step of a blank, which is the same stack with a layer of HfO₂, less this stack's. The learned potential is poor for open 4f shells, so it melted Y in place of Dy, and only the DFT relaxation tells the two apart. There Dy is trivalent, with its 4f electrons held in the core, so their levels are left out of the gap.", "check_against_measurements": "This method missed its check: for six elements, differences between mean shifts were 0.32 V off, where 0.25 was allowed and predicting no change gives 0.44. That supports a large change's direction, and not its size. The other quantities are unchecked. Measured with Dy alone, in other stacks: about −0.25 V from a 1 nm cap, of which an unknown share reached the interface (Van Elshocht et al., Journal of Vacuum Science and Technology B 27, 209, 2009). Measured with Sr alone, in other stacks: the most negative of five caps of unknown dose (Kirsch et al., Applied Physics Letters, 2008), whose shifts were 0.25 to 0.6 V in size (Sivasubramani et al., VLSI Symposium 2007).", "limits": "There is no silicon channel, gate metal or fixed charge, and the layer was put at the interface by hand. The potentials have no explicit long-range electrostatics. PET-MAD's energies favour large dipoles more than r²SCAN's do, so it probably exaggerates differences between layers. The slab's free faces can set its gap. The melt's height is fixed by an assumed volume for each oxide, which the added thickness mostly repeats.", "note": "This is one small glass. Its step scatters from glass to glass by 0.6 to 1.2 V, depending on the layer, so only the mean of many is a prediction. A state's shares are as our DFT code divides it among the atoms, and another division would give other shares.", "caution": "Some of these results are doubtful; see the notes after them.", "zero_of_the_shifts": "The blank only adds HfO₂ to HfO₂, which should shift nothing, yet its vacuum step lies 0.26 ± 0.05 V from that of the stack with no layer, for an unknown cause. So the zero of these shifts is unsure by about that much, and those from the blank were mostly more negative than the measured ones.", "threshold_shift_of_all_cells_V": {"mean": -0.654, "standard_error": 0.077, "cells": 128, "mean_from_the_stack_with_no_layer": -0.39}, "r2SCAN": {"vacuum_step_hafnia_less_silica_eV": -0.948, "slab_gap_eV": 4.122, "highest_filled_state_shares": {"O": 0.94, "Si": 0.01, "Hf": 0.02, "Dy": 0.03, "Sr": 0.0}, "lowest_empty_state_shares": {"O": 0.39, "Si": 0.0, "Hf": 0.61, "Dy": 0.0, "Sr": 0.0}, "threshold_shift_V": -0.318, "largest_force_left_eV_per_angstrom": 0.04, "dopants": {"Dy": {"effective_coordination_number": 5.43, "oxygen_bond_angstrom": 2.256, "share_of_its_oxygens_on_Si": 0.38, "share_of_its_oxygens_on_Hf": 0.62}, "Sr": {"effective_coordination_number": 5.76, "oxygen_bond_angstrom": 2.475, "share_of_its_oxygens_on_Si": 0.27, "share_of_its_oxygens_on_Hf": 0.82}}, "Si_O_Si_bridges": 43, "oxygens_on_one_Si": 10, "O_O_bonds": 0}, "structure_from_the_learned_potentials": {"cell_angstrom": [10.5, 10.5, 29.0], "elements": "O O Si O O O O O O Si Si O Si Si Si O O O Si O O O Si O O O Si Si O O Si O O O Si O Si O O Si O O O O O Si O Si O Si Si O O Si Si Si O O O O O Si O O O O Si Si O O O O Hf O O Hf Hf O O Hf O O O Hf O O O O O O O O O Hf O O O Hf Hf O O Hf O Hf O O Hf O Hf O Hf O O O Hf O Hf Hf O O O O O Hf Hf O Hf Hf Hf Hf O O O O O O Hf O O O O Hf O O Dy O O O O O Dy O O Sr O O Dy Dy O Sr Dy Dy O", "tags": "0111101110000010111110111110000101101110001000100110001101101110110101012112212111112221121122221122211112222121211112222211211211111122112222221111111111111111111", "positions_angstrom": [[4.499, 5.243, 7.988], [2.035, 2.093, 9.486], [4.931, 4.53, 11.974], [5.546, 9.032, 16.324], [2.029, 7.849, 11.05], [5.368, 9.921, 7.818], [8.425, 4.703, 10.804], [9.346, 0.385, 13.02], [10.216, 6.742, 10.076], [0.792, 3.009, 8.638], [7.914, 2.068, 6.364], [8.447, 5.785, 8.497], [2.76, 0.124, 5.624], [0.438, 2.083, 5.854], [8.686, 6.148, 10.052], [2.792, 8.955, 5.21], [1.48, 6.656, 14.905], [7.685, 7.21, 10.821], [0.981, 8.239, 15.068], [6.776, 7.755, 13.568], [0.757, 9.1, 13.667], [0.823, 3.657, 5.469], [3.539, 8.421, 10.687], [6.005, 1.097, 9.829], [7.088, 10.044, 14.455], [10.037, 3.746, 12.641], [2.321, 1.527, 10.988], [3.788, 9.513, 8.011], [1.086, 4.467, 7.92], [6.609, 2.054, 5.359], [2.963, 7.455, 6.041], [4.447, 7.272, 9.917], [4.731, 3.863, 5.734], [5.688, 3.158, 11.541], [3.867, 5.848, 9.383], [4.02, 1.155, 5.205], [1.281, 6.546, 10.46], [1.268, 5.333, 11.548], [4.249, 8.958, 11.979], [8.201, 5.135, 7.04], [9.337, 1.757, 5.611], [6.716, 5.608, 6.471], [1.898, 2.833, 11.953], [8.079, 3.522, 7.068], [2.84, 0.066, 7.243], [6.01, 0.874, 8.234], [4.05, 4.822, 10.63], [5.057, 2.26, 5.892], [9.622, 5.495, 6.27], [0.692, 3.837, 11.503], [5.566, 1.582, 11.312], [3.342, 8.028, 7.518], [1.396, 0.926, 5.164], [5.08, 5.308, 6.459], [0.504, 0.107, 13.066], [8.613, 4.526, 12.415], [7.493, 1.018, 7.555], [1.302, 0.368, 11.612], [5.994, 5.728, 12.165], [1.676, 6.366, 6.058], [2.261, 6.086, 9.248], [7.802, 0.688, 13.576], [0.041, 3.414, 10.032], [4.261, 6.503, 5.661], [3.384, 9.62, 9.577], [8.643, 6.088, 12.875], [0.707, 5.04, 6.407], [7.216, 6.799, 12.373], [0.707, 1.94, 7.436], [3.901, 1.3, 11.476], [5.08, 1.998, 7.504], [6.654, 0.918, 12.36], [9.072, 4.755, 22.297], [4.223, 2.692, 18.649], [6.919, 7.54, 17.77], [3.82, 2.168, 23.403], [7.32, 2.169, 23.405], [3.842, 5.249, 17.929], [5.57, 6.118, 23.778], [2.147, 9.281, 18.002], [9.032, 3.704, 16.353], [4.551, 7.259, 14.799], [2.025, 2.262, 19.892], [0.333, 1.141, 19.651], [0.316, 8.892, 22.021], [9.073, 3.313, 23.827], [3.82, 8.891, 22.018], [8.969, 7.436, 19.736], [8.008, 5.928, 15.407], [3.824, 6.169, 21.819], [7.412, 5.04, 18.143], [5.646, 7.607, 19.976], [7.315, 8.89, 22.02], [9.065, 10.004, 22.305], [7.318, 6.171, 21.819], [9.066, 0.869, 23.777], [2.092, 5.326, 20.064], [7.283, 6.418, 19.624], [5.568, 10.007, 22.308], [7.325, 3.641, 22.011], [2.069, 3.31, 23.821], [0.183, 6.371, 19.708], [5.564, 10.488, 20.133], [5.59, 4.023, 17.968], [9.065, 4.947, 20.187], [0.321, 6.172, 21.818], [5.573, 4.757, 22.296], [5.569, 0.872, 23.784], [0.317, 7.414, 23.408], [9.102, 10.259, 20.124], [3.819, 7.415, 23.407], [5.915, 2.882, 16.304], [9.064, 8.559, 23.832], [0.96, 7.852, 18.71], [6.385, 7.145, 15.702], [0.501, 0.052, 17.914], [5.498, 8.998, 18.404], [0.319, 2.168, 23.401], [2.068, 6.115, 23.774], [3.823, 3.639, 22.009], [2.069, 0.869, 23.774], [0.316, 0.92, 21.818], [7.126, 10.404, 18.04], [7.485, 0.973, 19.743], [7.315, 7.415, 23.408], [7.916, 1.789, 14.815], [8.965, 3.69, 18.572], [2.068, 10.002, 22.302], [7.335, 3.948, 15.311], [3.942, 6.329, 19.673], [5.528, 5.004, 20.035], [0.194, 2.616, 18.129], [9.128, 2.239, 20.012], [3.903, 10.472, 18.054], [3.826, 0.92, 21.82], [2.068, 8.558, 23.83], [3.697, 1.097, 19.73], [0.065, 5.258, 18.01], [7.316, 0.921, 21.821], [0.321, 3.64, 22.007], [5.566, 8.562, 23.836], [2.072, 4.754, 22.296], [9.069, 6.117, 23.776], [5.571, 3.315, 23.822], [2.137, 3.751, 18.236], [5.661, 5.263, 16.052], [1.165, 1.161, 14.104], [2.1, 10.208, 20.082], [3.672, 7.934, 18.481], [4.07, 4.282, 13.361], [6.131, 0.732, 16.098], [7.082, 2.631, 18.679], [2.344, 3.584, 15.869], [9.138, 8.921, 17.928], [2.033, 9.031, 16.017], [4.429, 0.803, 14.672], [4.957, 9.24, 13.913], [3.48, 5.524, 15.255], [10.062, 8.008, 15.85], [10.282, 1.627, 15.976], [3.044, 2.317, 14.168], [10.09, 5.781, 15.899], [7.533, 3.815, 13.339]]}, "structure_after_r2SCAN": {"cell_angstrom": [10.5, 10.5, 29.0], "elements": "O O Si O O O O O O Si Si O Si Si Si O O O Si O O O Si O O O Si Si O O Si O O O Si O Si O O Si O O O O O Si O Si O Si Si O O Si Si Si O O O O O Si O O O O Si Si O O O O Hf O O Hf Hf O O Hf O O O Hf O O O O O O O O O Hf O O O Hf Hf O O Hf O Hf O O Hf O Hf O Hf O O O Hf O Hf Hf O O O O O Hf Hf O Hf Hf Hf Hf O O O O O O Hf O O O O Hf O O Dy O O O O O Dy O O Sr O O Dy Dy O Sr Dy Dy O", "tags": "0111101110000010111110111110000101101110001000100110001101101110110101012112212111112221121122221122211112222121211112222211211211111122112222221111111111111111111", "positions_angstrom": [[4.499, 5.243, 7.988], [2.12, 2.224, 9.421], [4.995, 4.624, 11.884], [5.565, 9.178, 16.108], [2.053, 7.865, 11.019], [5.368, 9.921, 7.818], [8.526, 4.796, 10.737], [9.42, 0.527, 12.888], [10.249, 6.874, 9.958], [0.792, 3.009, 8.638], [7.914, 2.068, 6.364], [8.447, 5.785, 8.497], [2.76, 0.124, 5.624], [0.438, 2.083, 5.854], [8.741, 6.249, 9.993], [2.792, 8.955, 5.21], [1.543, 6.737, 14.631], [7.732, 7.32, 10.715], [1.041, 8.309, 14.8], [6.826, 7.889, 13.42], [0.778, 9.156, 13.407], [0.823, 3.657, 5.469], [3.541, 8.466, 10.651], [6.017, 1.11, 9.81], [7.194, 10.151, 14.341], [10.056, 3.819, 12.632], [2.378, 1.632, 10.911], [3.788, 9.513, 8.011], [1.086, 4.467, 7.92], [6.609, 2.054, 5.359], [2.963, 7.455, 6.041], [4.452, 7.333, 9.863], [4.731, 3.863, 5.734], [5.749, 3.268, 11.39], [3.865, 5.905, 9.345], [4.02, 1.155, 5.205], [1.288, 6.604, 10.375], [1.201, 5.368, 11.425], [4.255, 9.05, 11.908], [8.201, 5.135, 7.04], [9.337, 1.757, 5.611], [6.716, 5.608, 6.471], [1.922, 2.914, 11.894], [8.079, 3.522, 7.068], [2.84, 0.066, 7.243], [6.01, 0.874, 8.234], [4.028, 4.908, 10.608], [5.057, 2.26, 5.892], [9.622, 5.495, 6.27], [0.674, 3.861, 11.446], [5.604, 1.686, 11.255], [3.342, 8.028, 7.518], [1.396, 0.926, 5.164], [5.08, 5.308, 6.459], [0.569, 0.188, 12.89], [8.66, 4.632, 12.337], [7.493, 1.018, 7.555], [1.334, 0.463, 11.433], [6.048, 5.839, 12.036], [1.676, 6.366, 6.058], [2.267, 6.144, 9.169], [7.876, 0.803, 13.457], [0.003, 3.33, 10.025], [4.261, 6.503, 5.661], [3.353, 9.666, 9.554], [8.704, 6.202, 12.762], [0.707, 5.04, 6.407], [7.265, 6.911, 12.255], [0.707, 1.94, 7.436], [3.941, 1.426, 11.439], [5.08, 1.998, 7.504], [6.709, 1.039, 12.277], [9.103, 4.937, 21.989], [4.217, 2.866, 18.379], [6.96, 7.693, 17.531], [3.852, 2.35, 23.095], [7.352, 2.351, 23.097], [3.837, 5.424, 17.619], [5.6, 6.3, 23.47], [2.186, 9.443, 17.696], [9.069, 3.845, 16.11], [4.589, 7.382, 14.627], [2.041, 2.42, 19.618], [0.358, 1.293, 19.347], [0.348, 9.074, 21.713], [9.104, 3.495, 23.519], [3.851, 9.073, 21.71], [9.004, 7.597, 19.424], [8.04, 6.057, 15.216], [3.855, 6.351, 21.511], [7.428, 5.167, 17.866], [5.673, 7.751, 19.703], [7.346, 9.072, 21.712], [9.096, 10.186, 21.996], [7.349, 6.353, 21.511], [9.097, 1.051, 23.469], [2.118, 5.493, 19.773], [7.324, 6.573, 19.33], [5.599, 10.189, 21.999], [7.356, 3.823, 21.703], [2.1, 3.492, 23.513], [0.215, 6.539, 19.402], [5.588, 10.655, 19.839], [5.588, 4.173, 17.71], [9.1, 5.116, 19.886], [0.352, 6.354, 21.51], [5.604, 4.939, 21.988], [5.6, 1.054, 23.476], [0.348, 7.596, 23.099], [9.148, 10.422, 19.817], [3.85, 7.597, 23.099], [5.844, 3.038, 16.024], [9.095, 8.741, 23.524], [1.001, 8.021, 18.422], [6.43, 7.274, 15.514], [0.55, 0.214, 17.589], [5.523, 9.155, 18.155], [0.35, 2.35, 23.093], [2.099, 6.297, 23.466], [3.854, 3.821, 21.701], [2.1, 1.051, 23.466], [0.347, 1.102, 21.51], [7.183, 10.521, 17.783], [7.524, 1.124, 19.448], [7.346, 7.597, 23.1], [7.963, 1.929, 14.665], [8.988, 3.839, 18.289], [2.099, 10.184, 21.994], [7.339, 4.099, 15.145], [3.961, 6.492, 19.376], [5.541, 5.16, 19.736], [0.216, 2.767, 17.862], [9.143, 2.402, 19.725], [3.937, 10.646, 17.756], [3.857, 1.102, 21.512], [2.099, 8.74, 23.522], [3.712, 1.259, 19.435], [0.108, 5.409, 17.717], [7.347, 1.103, 21.513], [0.352, 3.822, 21.699], [5.597, 8.744, 23.528], [2.103, 4.936, 21.988], [9.1, 6.299, 23.468], [5.602, 3.497, 23.514], [2.132, 3.917, 17.985], [5.703, 5.409, 15.856], [1.292, 1.189, 13.931], [2.127, 10.375, 19.774], [3.696, 8.107, 18.222], [4.164, 4.367, 13.272], [6.193, 0.896, 15.922], [7.104, 2.746, 18.337], [2.299, 3.7, 15.661], [9.189, 9.071, 17.611], [2.103, 9.11, 15.726], [4.513, 0.92, 14.5], [5.029, 9.376, 13.802], [3.521, 5.653, 15.104], [10.127, 8.075, 15.584], [10.36, 1.827, 15.695], [3.124, 2.425, 14.047], [10.151, 5.862, 15.594], [7.52, 3.943, 13.189]]}, "notes_on_the_results": {"known_limit": "Where our DFT code holds a lanthanide's 4f shell in the core, it uses pslibrary's PAW files with an added f projector. That projector was set by agreement with VASP, so a repeat in VASP isn't wholly independent. "}, "run_times": ["melt and quench of 2 cells with the learned potential PET-MAD, 64 runs (163 atoms): 3,008 to 5,317 s each on 4 vCPUs (AMD EPYC, Intel Xeon).", "r²SCAN relaxation in our DFT code, 128 runs (163 atoms): 132 to 800 s each on 16 vCPUs (AMD EPYC, Intel Xeon).", "HSE06 single point in our DFT code, 4 runs (163 atoms): 485 to 1,202 s each on 16 vCPUs (AMD EPYC, Intel Xeon)."]}